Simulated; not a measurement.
{"formula": "TaVCo", "space_group": "Amm2", "property": "electric field gradients and quadrupole couplings", "method": {"name": "r²SCAN", "program": "dft", "known_error": "In our tests on 74 crystals, none a known magnet or with a U, 83 quadrupole couplings lay typically 10% from the measured ones, but small ones can be far off, and in four salts with nearly degenerate d orbitals Fe's Mössbauer splittings were mostly 1.6 to 3 times too large."}, "notes": ["The gradients are for atoms at rest. Vzz is the tensor's principal value of largest size. A coupling is the size of eQVzz/h, for the isotope's tabulated quadrupole moment Q (Stone, IAEA, INDC(NDS)-0833, 2021). A site's number counts its element's sites in the structure's order.", "Spin–orbit coupling is left out, which can move the gradients at and beside Ta. In our tests it moved some heavy elements' by next to nothing, and Bi's in Bi₂Se₃ by over half.", "The gradients are those of the magnetic state, whose order, uneven filling of the orbitals or slight distortion can give a site a gradient or an asymmetry that the structure's symmetry forbids. Where it makes a site's atoms differ, the largest is given. An NQR line leaves out the hyperfine field of that order, which would split it.", "The remaining notes are on the crystal's structure and ground state.", "r²SCAN puts the magnetic metals Cr, Fe and Co too low in energy beside many of their compounds, so one that has been made can seem unstable, most of all where that element is among its competing phases.", "r²SCAN can give a metal moments that are too large, or that the real one lacks, and can choose the wrong order."], "caution": "Some of these results are doubtful; see the notes after them.", "values": {"sites": {"Ta1": {"Vzz_1e21_V_per_m2": -7.42, "asymmetry": 0.73, "isotope": "181Ta", "quadrupole_coupling_size_MHz": 569, "highest_NQR_line_MHz": 115}, "Ta2": {"Vzz_1e21_V_per_m2": 2.32, "asymmetry": 0.75, "isotope": "181Ta", "quadrupole_coupling_size_MHz": 178, "highest_NQR_line_MHz": 35.8}, "V1": {"Vzz_1e21_V_per_m2": -1.18, "asymmetry": 0.1, "Vzz_axis": "at 34° to its shortest bond (to Co)", "isotope": "51V", "quadrupole_coupling_size_MHz": 1.49, "highest_NQR_line_MHz": 0.319}, "V2": {"Vzz_1e21_V_per_m2": 1.73, "asymmetry": 0.13, "Vzz_axis": "towards a neighbouring V", "isotope": "51V", "quadrupole_coupling_size_MHz": 2.18, "highest_NQR_line_MHz": 0.466}, "Co1": {"Vzz_1e21_V_per_m2": -1.93, "asymmetry": 0.47, "isotope": "59Co", "quadrupole_coupling_size_MHz": 19.6, "highest_NQR_line_MHz": 4.11}, "Co2": {"Vzz_1e21_V_per_m2": 0.88, "asymmetry": 0.35, "isotope": "59Co", "quadrupole_coupling_size_MHz": 8.92, "highest_NQR_line_MHz": 1.89}, "Co3": {"Vzz_1e21_V_per_m2": 0.78, "asymmetry": 0.87, "isotope": "59Co", "quadrupole_coupling_size_MHz": 7.92, "highest_NQR_line_MHz": 1.56}}}, "structure": {"cell": {"a": 7.859, "b": 4.91, "c": 8.517}, "sites": [["Ta", "4c", 0.1923, 0, 0], ["Ta", "4c", 0.3189, 0, 0.33], ["V", "4c", 0.2658, 0, 0.6641], ["V", "4d", 0, 0.2444, 0.2579], ["Co", "2a", 0, 0, 0.5032], ["Co", "2b", 0.5, 0, 0.8419], ["Co", "4e", 0.5, 0.2409, 0.0823]], "relaxed_in": "r²SCAN", "starting_structure": "a calculated one from the Open Quantum Materials Database"}, "ground_state": {"method": "r²SCAN", "program": "dft", "energy_above_hull_meV_per_atom": 17, "magnetic_order": "antiferromagnetic"}, "notes_on_the_results": {"notes": ["By Löwdin's projections, V1's d orbitals hold 4.01 electrons, and dxy + dx²−y² − (dxz + dyz)/2 − dz² is −0.07, with z along the axis of Vzz; V2's d orbitals hold 4.00 electrons, and dxy + dx²−y² − (dxz + dyz)/2 − dz² is −0.14, with z along the axis of Vzz. These counts move charge from anions to cations, so they compare only between sites with like neighbours, and to about 0.03 electron. A positive imbalance makes Vzz more positive, but uneven p orbitals, which aren't counted, often outweigh it.", "At Ta1, Ta2, Co1, Co2 and Co3, a coarser mesh of k-points may change the gradient by up to a quarter, or by 0.04 × 10²¹ V/m² where it is small.", "Where the asymmetry is near 1, Vzz's sign and axis say little."]}, "run_times": {"this_property": ["r²SCAN single point with electric field gradients, 2 runs (24 atoms, spin-polarised): 3.3 min (280 k-points) and 5.5 min (600 k-points) on 16 vCPUs (AMD EPYC).", "r²SCAN single point (24 atoms, 300 k-points, spin-polarised): 3.2 min on 16 vCPUs (AMD EPYC).", "Together these used 3.2 vCPU-hours."]}}